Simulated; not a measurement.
{"formula": "Ag5CuF8", "space_group": "I-4", "property": "infrared spectrum", "method": {"name": "r²SCAN, from the harmonic vibrations at Γ and the Born charges, with those charges from Berry phases, and with the electronic permittivity in HSE06", "program": "dft", "known_error": "In our tests of r²SCAN on 200 measured infrared and Raman lines of 41 crystals, half of the frequencies were within 1.6% and nine in ten within 7%, soft ones worst, but no intensity was compared with a measurement; none of those tests was on a magnet."}, "notes": ["In our tests HSE06's electronic permittivity was 5% below the measured one in MnO, and 7 to 25% below PBEsol+U's in four oxides.", "By symmetry, the optical modes are 9A, seen in Raman spectra alone; and 10B + 10E, seen in both Raman and infrared spectra.", "Only a few kinds of bond are examined in naming a mode's motion, so it may also stretch others.", "The lines are at their harmonic, transverse frequencies. Stability away from Γ wasn't calculated. Intensities are areas, averaged over directions and for a mole of the formula as it's written. A relative one has the largest as 100, and is null where symmetry forbids the line. Brackets give the direction of the field that is absorbed. Only the main shares of the kinetic energy are given.", "The remaining notes are on the crystal's structure and ground state.", "r²SCAN can choose the wrong magnetic order, or give one to a crystal that really has none."], "caution": "Some of these results are doubtful; see the notes after them.", "structure": {"cell": {"a": 6.758, "c": 8.011}, "sites": [["Ag", "2a", 0, 0, 0], ["Ag", "8g", 0.0813, 0.2405, 0.6203], ["Cu", "2c", 0, 0.5, 0.25], ["F", "8g", 0.0495, 0.2252, 0.283], ["F", "8g", 0.0668, 0.3061, 0.9489]], "relaxed_in": "r²SCAN", "starting_structure": "a calculated one from the Alexandria database"}, "values": {"infrared_active_lines": 20, "strongest_line_cm-1": 431, "its_intensity_km_per_mol": 564, "total_intensity_km_per_mol": 2525, "highest_polar_longitudinal_frequency_cm-1": 460, "lines": [{"frequency_cm-1": 45, "symmetry": "B (∥ c)", "relative_intensity": 10, "raman_active": true, "kinetic_energy": "Ag 84%"}, {"frequency_cm-1": 47, "symmetry": "E (⊥ c)", "relative_intensity": 0, "raman_active": true, "kinetic_energy": "Ag 82%"}, {"frequency_cm-1": 58, "symmetry": "E (⊥ c)", "relative_intensity": 2, "raman_active": true, "kinetic_energy": "Ag 71%, F 27%"}, {"frequency_cm-1": 60, "symmetry": "A", "relative_intensity": null, "raman_active": true, "kinetic_energy": "Ag 89%"}, {"frequency_cm-1": 60, "symmetry": "B (∥ c)", "relative_intensity": 19, "raman_active": true, "kinetic_energy": "Ag 64%, Cu 21%"}, {"frequency_cm-1": 63, "symmetry": "A", "relative_intensity": null, "raman_active": true, "kinetic_energy": "Ag 94%"}, {"frequency_cm-1": 85, "symmetry": "B (∥ c)", "relative_intensity": 1, "raman_active": true, "kinetic_energy": "Ag 95%"}, {"frequency_cm-1": 87, "symmetry": "E (⊥ c)", "relative_intensity": 0, "raman_active": true, "kinetic_energy": "F 63%, Ag 32%"}, {"frequency_cm-1": 89, "symmetry": "A", "relative_intensity": null, "raman_active": true, "kinetic_energy": "Ag 71%, F 29%"}, {"frequency_cm-1": 95, "symmetry": "B (∥ c)", "relative_intensity": 60, "raman_active": true, "kinetic_energy": "F 49%, Cu 48%"}, {"frequency_cm-1": 118, "symmetry": "E (⊥ c)", "relative_intensity": 2, "raman_active": true, "kinetic_energy": "Ag 45%, F 43%"}, {"frequency_cm-1": 129, "symmetry": "A", "relative_intensity": null, "raman_active": true, "kinetic_energy": "F 89%"}, {"frequency_cm-1": 141, "symmetry": "B (∥ c)", "relative_intensity": 6, "raman_active": true, "kinetic_energy": "Ag 65%, F 24%"}, {"frequency_cm-1": 153, "symmetry": "E (⊥ c)", "relative_intensity": 4, "raman_active": true, "kinetic_energy": "Ag 54%, F 31%"}, {"frequency_cm-1": 175, "symmetry": "E (⊥ c)", "relative_intensity": 31, "raman_active": true, "kinetic_energy": "F 82%"}, {"frequency_cm-1": 181, "symmetry": "A", "relative_intensity": null, "raman_active": true, "kinetic_energy": "F 92%", "motion": "stretches Ag–F"}, {"frequency_cm-1": 184, "symmetry": "A", "relative_intensity": null, "raman_active": true, "kinetic_energy": "F 89%"}, {"frequency_cm-1": 200, "symmetry": "B (∥ c)", "relative_intensity": 4, "raman_active": true, "kinetic_energy": "F 86%", "motion": "stretches Ag–F"}, {"frequency_cm-1": 211, "symmetry": "A", "relative_intensity": null, "raman_active": true, "kinetic_energy": "F 86%"}, {"frequency_cm-1": 218, "symmetry": "E (⊥ c)", "relative_intensity": 46, "raman_active": true, "kinetic_energy": "F 86%", "motion": "stretches Ag–F"}, {"frequency_cm-1": 231, "symmetry": "B (∥ c)", "relative_intensity": 4, "raman_active": true, "kinetic_energy": "F 95%"}, {"frequency_cm-1": 285, "symmetry": "E (⊥ c)", "relative_intensity": 90, "raman_active": true, "kinetic_energy": "F 88%", "motion": "bends CuF₄ groups"}, {"frequency_cm-1": 290, "symmetry": "B (∥ c)", "relative_intensity": 0, "raman_active": true, "kinetic_energy": "F 99%", "motion": "bends CuF₄ groups"}, {"frequency_cm-1": 320, "symmetry": "B (∥ c)", "relative_intensity": 10, "raman_active": true, "kinetic_energy": "F 96%", "motion": "stretches Ag–F"}, {"frequency_cm-1": 330, "symmetry": "B (∥ c)", "relative_intensity": 2, "raman_active": true, "kinetic_energy": "F 100%", "motion": "stretches Cu–F antisymmetrically"}, {"frequency_cm-1": 330, "symmetry": "A", "relative_intensity": null, "raman_active": true, "kinetic_energy": "F 99%", "motion": "stretches Ag–F"}, {"frequency_cm-1": 349, "symmetry": "E (⊥ c)", "relative_intensity": 53, "raman_active": true, "kinetic_energy": "F 81%, Ag 19%", "motion": "stretches Ag–F"}, {"frequency_cm-1": 431, "symmetry": "E (⊥ c)", "relative_intensity": 100, "raman_active": true, "kinetic_energy": "F 64%, Cu 36%", "motion": "stretches Cu–F antisymmetrically"}, {"frequency_cm-1": 438, "symmetry": "A", "relative_intensity": null, "raman_active": true, "kinetic_energy": "F 100%", "motion": "stretches Cu–F symmetrically"}]}, "ground_state": {"method": "r²SCAN", "program": "dft", "energy_above_hull_meV_per_atom": 23, "magnetic_order": "ferromagnetic", "kind_of_order_is_decided_in_this_method": false}, "notes_on_the_results": {"notes": ["Those differ slightly, which adds to the error of any difference between the runs, and can by itself fail a check.", "The second strongest line, at 285 cm⁻¹, is 90% as strong as the strongest, so a small error could make them change places.", "The Born charges, as means over directions and each element's atoms, are 1.47 for Ag, 2.07 for Cu and −1.18 for F. A line's dipole needn't follow from the mean Born charges, since their principal values run from 0.77 to 2.92 for Ag, from 1.41 to 2.39 for Cu and from −1.64 to −0.73 for F.", "The remaining notes are on the crystal's structure and ground state.", "The magnetic order is undecided, since the lowest states are too close to rank with confidence.", "The gap depends on the order: in r²SCAN and on the same k-points, another state, with opposed spins and no net moment, has a gap that is 0.12 eV wider.", "Without a U, the gap in r²SCAN of a compound with moments on an open d shell can be several times too narrow."]}, "run_times": {"this_property": ["r²SCAN finite-difference Γ-point phonons with their ground state (14 atoms, 192 k-points, spin-polarised): 13 min on 16 vCPUs (Intel Xeon).", "r²SCAN single point with Berry-phase polarisation, 23 runs (14 atoms, 6×6×6 k-mesh, spin-polarised): 10 to 71 s each on 16 vCPUs, summing to 16 min.", "HSE06 single point (14 atoms, 4×4×4 k-mesh, spin-polarised): 1.8 min on 16 vCPUs (Intel Xeon).", "HSE06 DFPT permittivity and Born charges with their ground state (14 atoms, 4×4×4 k-mesh, further k-points of its own for the field's response, spin-polarised): 8.1 min on 32 vCPUs (Intel Xeon).", "r²SCAN finite-difference Γ-point phonons with their ground state (14 atoms, 10×10×10 k-mesh, spin-polarised): 42 min on 16 vCPUs (AMD EPYC).", "Together these used 24 vCPU-hours."]}}